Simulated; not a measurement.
{"formula": "CaAu2Ge2", "space_group": "I4/mmm", "property": "Bader charges", "method": {"name": "r²SCAN, with Bader's analysis of the density", "program": "our DFT code", "known_error": "In our tests on over 100 crystals, our DFT code's and VASP's mean charges of an element differed by 0.01 e in the median, and by about 0.3 e at most, in perchlorates, where our DFT code's match a calculation with all the electrons."}, "notes": ["A Bader charge is not an oxidation state: in a salt it's usually smaller, and in an alloy it also counts how the atoms share the space.", "Our own script averages the atoms' charges, and gives any maximum of the density on a bond between two like atoms of a non-metal or metalloid to those atoms.", "Electrons between the atoms, as in an electride, count as an atom's unless the density has a maximum there.", "The values leave out spin–orbit coupling.", "The remaining notes are on the crystal's structure and ground state.", "A crystal with this formula and space group has been made, but this one began from another, predicted structure, and needn't have the same arrangement of atoms."], "values": {"mean_charges_e": {"Ca": 1.48, "Au": -0.91, "Ge": 0.17}, "mean_basin_volumes_Å3": {"Ca": 14.3, "Au": 26.2, "Ge": 18.7}}, "structure": {"cell": {"a": 4.117, "c": 12.282}, "sites": [["Ca", "2a", 0, 0, 0], ["Au", "4e", 0, 0, 0.3904], ["Ge", "4d", 0, 0.5, 0.25]], "relaxed_in": "r²SCAN", "starting_structure": "a calculated one from the Alexandria database"}, "ground_state": {"method": "r²SCAN", "program": "our DFT code", "energy_above_hull_meV_per_atom": 132, "magnetic_order": "none"}, "notes_on_the_results": {"notes": ["The remaining notes are on the crystal's structure and ground state.", "Another structure of this formula, a measured one (COD 7209401) in space group I4/mmm too but with its atoms arranged differently, lies 92 meV per atom below the crystal."]}, "run_times": {"this_property": ["Our DFT code, r²SCAN single point with Bader charges (5 atoms, 864 k-points): 17 s on 4 vCPUs (Intel Xeon)."]}}